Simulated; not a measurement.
{"formula": "TlFeIrO6", "space_group": "P312", "property": "refractive index and optical absorption", "method": {"name": "r²SCAN+U by independent particles, moved to HSE06's gap, without excitons, local fields, phonons or spin–orbit coupling", "program": "dft", "known_error": "In our test on PbTe, whose gap spin–orbit coupling nearly closes, this method falsely made it a solar cell of 28% efficiency."}, "notes": ["Spin–orbit coupling, which is left out, may change the gap and this spectrum.", "The onsets share the error of HSE06's gap. In our tests on 44 magnetic insulators of 3d metals, HSE06 missed the measured gap, mostly an edge of absorption, by 0.7 eV on average, and was usually too wide.", "The remaining notes are on the crystal's structure and ground state.", "The ground state's band edges weren't searched for again with spin–orbit coupling, so its gap with that may be too wide. The ground state's two gaps alone don't show whether spin–orbit coupling has inverted the bands.", "The magnetic orders were compared without spin–orbit coupling, which is strong on Ir, and can change which is lowest.", "r²SCAN+U can choose the wrong magnetic order, or give one to a crystal that really has none."], "caution": "Some of these results are doubtful; see the notes after them.", "structure": {"cell": {"a": 5.178, "c": 4.669}, "sites": [["Tl", "1a", 0, 0, 0], ["Fe", "1d", "1/3", "2/3", 0.5], ["Ir", "1f", "2/3", "1/3", 0.5], ["O", "6l", 0.3701, 0.0095, 0.7258]], "relaxed_in": "r²SCAN+U (U = 2.5 eV on Fe)", "starting_structure": "a calculated one from the Alexandria database"}, "values": {"refractive_index_at_long_wavelengths": 3.34, "electronic_permittivity": 11.1, "refractive_index_at_589_nm": 2.66, "refractive_index_at_589_nm_by_polarisation": {"across c": 2.67, "along c": 2.66}, "birefringence_at_long_wavelengths": 0.191, "birefringence_at_589_nm": 0.185, "abbe_number": null, "onset_of_direct_absorption_at_1_per_μm_eV": 1.1, "onset_above_band_gap_eV": 0.08, "onset_of_direct_absorption_at_10_per_μm_eV": 1.37, "direct_absorption_at_589_nm_per_μm": 40, "efficiency_of_an_ideal_solar_cell_0.5_μm_thick_by_direct_absorption_percent": 29.2}, "ground_state": {"method": "r²SCAN+U", "program": "dft", "energy_above_hull_meV_per_atom": 64, "magnetic_order": "antiferromagnetic"}, "notes_on_the_results": {"notes": ["Spin–orbit coupling takes much of r²SCAN+U's gap, so this spectrum, which lacks it, may be far from the real one.", "Every transition is moved up by 0.83 eV, which makes the least direct gap 1.10 eV, as in HSE06. The band gap in HSE06 is 1.01 eV, and without phonons nothing is absorbed between the two.", "The transition across r²SCAN+U's least direct gap is weak: its Kane energy 2|p|²/m is 0.05 eV, as a mean over polarisations (0.04 across c and 0.05 along c). No transition at that point up to 3.0 eV higher has a mean Kane energy of 1 eV.", "Some polarisation reaches 1 per μm at 1.10 eV, and at 1.21 eV all of them do, a spread of 0.12 eV.", "Up to 8 eV, the mean ε₂, smoothed by 0.1 eV, has peaks of 14 at 1.9 eV, 7.5 at 2.9 eV and 5.4 at 6.6 eV.", "Light of 589 nm lies above the direct gap, so the index there is the real part of a complex one, which we haven't tested and which can change fast with the wavelength. The mean index doesn't rise from 656 nm to 486, where it is 3.65 and 2.61, so it has no Abbe number.", "Sunlight (AM1.5G) offers 47.5 mA/cm² above the band gap of 1.01 eV, of which a film 500 nm thick on a mirror, with no reflection at its front, absorbs 43.9 by direct transitions. With only the radiative loss of a perfect absorber with that gap, a film's efficiency would be 29.2%. That is as uncertain as the absorption near the edge.", "The shift exceeds the gap that it corrects, so the strength of the absorption near the edge is uncertain. Where that absorption is strong, the index is uncertain too, even at long wavelengths. In a magnet one shift for all transitions is crude, and those within an ion's own shell, which colour many such crystals, are missing. Its magnetic order, with its orbitals, has less symmetry than the given structure, and so adds to any difference between polarisations. Domains, or warmth, would average that part out. With Tl, spin–orbit coupling could lower the edge by anything from almost nothing to about 1.2 eV, and no value from this spectrum is corrected for that. If p, d or f levels of Tl and Ir form a band edge, spin–orbit coupling mixes them, which can brighten a weak or forbidden transition, though not one that parity forbids, and can shrink the spread between polarisations.", "The order of its spins splits polarisations that the given structure makes alike, so the spread of the onsets is unsure, and the birefringence may owe something to that order.", "HSE06 can hold up moments and open a false gap in a compound of a 4d or 5d metal that is really a metal, as many ruthenates and molybdates are.", "The remaining notes are on the crystal's structure and ground state.", "In its magnetic order, a distortion shifts atoms by up to 0.02 Å, which is averaged out in the structure that is given.", "The crystal has moments on Ir, which has no U, and in our tests on such compounds so narrow a gap in r²SCAN+U was typically a seventh of HSE06's."]}, "run_times": {"this_property": ["HSE06 single point with band energies (36 atoms, 18 k-points, bands at 6 k-points, spin-polarised): 3.1 min on 16 vCPUs (AMD EPYC).", "r²SCAN+U single point with independent-particle optics (36 atoms, 384 k-points, 302 bands, k·p interpolation between the k-points, spin-polarised): 24 min on 16 vCPUs (Intel Xeon).", "r²SCAN+U single point with independent-particle optics (36 atoms, 384 k-points, 1 k-point for the optics, 81 empty bands, spin-polarised): 12 min on 16 vCPUs (AMD EPYC).", "Together these used 10 vCPU-hours."]}}